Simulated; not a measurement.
{"formula": "Rb6OSI2", "space_group": "Fm-3m", "property": "effective masses", "method": {"name": "r²SCAN+rVV10 without spin–orbit coupling or phonons, as the bare bands' conductivity masses, averaged over each edge's carriers at 300 K", "program": "The DFT code and BoltzTraP2 26.3.1", "known_error": "In our tests against HSE06 with spin–orbit coupling, r²SCAN's mean masses were 8% off for the electrons of 12 semiconductors and 13% off for the holes of nine, which were mostly too light."}, "notes": ["The distance to the next band is the least at one k-point, among the states within 0.1 eV of the edge.", "The remaining notes are on the crystal's structure and ground state.", "The gap in r²SCAN+rVV10 is typically 20 to 30% too narrow, by our tests."], "structure": {"cell": {"a": 11.697}, "sites": [["Rb", "24e", 0.2329, 0, 0], ["O", "4a", 0, 0, 0], ["S", "4b", 0.5, 0.5, 0.5], ["I", "8c", 0.25, 0.25, 0.25]], "relaxed_in": "r²SCAN+rVV10", "starting_structure": "a calculated one from the Alexandria database"}, "values": {"electron_mass_mₑ": 0.36, "electron_density_of_states_mass_mₑ": 0.35, "effective_density_of_conduction_states_at_300_K_per_cm3": 5.1e+18, "conduction_bottom_at": "Γ", "distance_to_the_next_conduction_band_eV": 1.15, "hole_mass_mₑ": 1.4, "hole_density_of_states_mass_mₑ": 4.9, "effective_density_of_valence_states_at_300_K_per_cm3": 2.7e+20, "valence_top_at": "Γ", "distance_to_the_next_valence_band_eV": 0.0}, "ground_state": {"method": "r²SCAN+rVV10", "program": "dft", "energy_above_hull_meV_per_atom": 61, "magnetic_order": "none"}, "notes_on_the_results": {"notes": ["Three bands meet at the valence top, to within 5 meV."]}, "run_times": {"this_property": ["r²SCAN+rVV10 single point with band energies (10 atoms, 3×3×3 k-mesh, bands at 10 k-points): 9 s on 4 vCPUs (Intel Xeon).", "r²SCAN+rVV10 single point with band energies, 5 runs (10 atoms, 3×3×3 k-mesh): from 13 s (bands at 61 k-points) to 32 s (bands at 320 k-points) on 16 vCPUs (Intel Xeon), summing to 1.8 min.", "BoltzTraP2, band interpolation and Boltzmann transport (10 atoms, 4 bands, 433 irreducible k-points): 8 s on 4 vCPUs (Intel Xeon).", "Together these used 29 vCPU-minutes."]}}